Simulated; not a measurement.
{"formula": "Ba2CoWO6", "space_group": "Fm-3m", "property": "the electronic and static permittivities, Born charges and optical vibrations at Γ", "method": {"name": "the dielectric response, starting from the crystal as relaxed in revPBE", "program": "our DFT code", "run_in": "revPBE", "as_run": ["Our DFT code calculated the response to a field and the vibrations at Γ by perturbation theory in revPBE, for the relaxed crystal, in its magnetic order and averaged over that order's domains."], "by_quantity": ["birefringence: revPBE, of the electrons alone, at long wavelengths; in size", "refractive index: revPBE, of the electrons alone, at long wavelengths"], "in_general": "Perturbation theory gives the electronic permittivity and, except in most magnets, the Born charges. Where it can't take the ground state's functional, another stands in. Harmonic vibrations give the ions' part. Against measurements, r²SCAN's electronic permittivity was typically 5% off (HSE06's 2%), at worst 31% high or 66% low, and the top frequency 3%. Across 120 crystals, r²SCAN's static permittivity was typically 4% off below 20, and 21% above. Our DFT code gives the electrons' response and force constants. A repeat uses VASP. Our own scripts take slopes where runs give only forces or Berry phases, impose symmetry and sum rules, find the modes, and apply Gonze and Lee's formulas.", "caveats": ["In our tests r²SCAN's ε∞ was 7% above measurement in GaAs, but 29% in Cu₂O, whose band edge has d states."]}, "notes": ["Our DFT code calculated the response to a field and the vibrations at Γ by perturbation theory in revPBE, for the relaxed crystal, in its magnetic order and averaged over that order's domains."], "caution": "Some of these results are doubtful; see the notes after them.", "values": {"electronic_permittivity": 6.83, "static_permittivity": 35.8, "refractive_index": 2.613, "birefringence": 0, "lowest_optical_vibration_at_Γ_in_cm⁻¹": 106, "highest_vibration_at_Γ_without_the_longitudinal_shift_in_cm⁻¹": 738, "highest_vibration_at_Γ_with_the_longitudinal_shift_in_cm⁻¹": 738}, "structure": {"cell": {"a": 8.222}, "sites": [["Ba", "8c", 0.25, 0.25, 0.25], ["Co", "4a", 0, 0, 0], ["W", "4b", 0.5, 0.5, 0.5], ["O", "24e", 0.2626, 0, 0]], "relaxed_in": "revPBE", "starting_structure": "a measured one from the Crystallography Open Database"}, "notes_on_the_results": {"notes": ["Electronic permittivity ε∞, with the ions held: 6.83. Well below the gap and above the vibrations, the mean gives a refractive index of 2.613. In revPBE, whose gaps are usually too narrow, the least direct gap is only 0.59 eV, so the index and the figures that follow from it may be too large. In our tests r²SCAN's ε∞ was 7% above measurement in GaAs, but 29% in Cu₂O, whose band edge has d states.", "Born charges in e, as means over directions: Ba +2.87, Co +2.81, W +7.88, O −2.74 (principal values −4.54, −1.83 and −1.83).", "Static permittivity, with the ions free and the cell held: 35.8. Of the 29.0 that the ions add to the mean, 12.2 comes from the vibration at 158 cm⁻¹ (kinetic energy 81% Co and 17% O), 8.10 from that at 113 cm⁻¹ (55% Ba, 24% W and 16% O) and 7.02 from that at 288 cm⁻¹ (55% O and 41% W). The polar vibrations' mean frequency, weighted by what each adds and taken over inverse squares, is 154 cm⁻¹.", "Optical vibrations at Γ, without the longitudinal shift, in cm⁻¹: 106 (×3), 113* (×3), 114 (×3), 158* (×3), 255 (×3), 288* (×3), 405 (×3), 487 (×2), 517* (×3), 738. Those marked * are infrared-active. The lowest one's kinetic energy is 100% Ba, and the highest one's 100% O. With the field that a long polar wave brings, the polar vibrations reach 618 cm⁻¹ at most, so the highest frequency is still the 738 of one that isn't polar."], "on_the_method": {"caveats": ["In revPBE, whose gaps are usually too narrow, the least direct gap is only 0.59 eV, so the index and the figures that follow from it may be too large."]}}, "run_times": {"this_calculation": ["Our DFT code, revPBE DFPT Γ-point phonons, permittivity and Born charges with their ground state (20 atoms, 196 k-points, 256-point k-mesh for the field's response in a reduced basis, spin-polarised): 13 min on 32 vCPUs (Intel Xeon)."]}}